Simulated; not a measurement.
{"formula": "Tl2NpGeS4", "space_group": "P2/m", "property": "Mössbauer parameters", "of": {"nucleus": "237Np"}, "method": {"name": "r²SCAN+rVV10", "program": "dft", "known_error": "In our tests its isomer shifts missed 6 measured ones by 6 mm/s on average, of a range of 92."}, "notes": ["The parameters are for atoms at rest. They are calculated with harder PAW data than usual. Velocities are for the γ ray of 59.54 keV. The coupling is eQVzz, for the ground level's tabulated quadrupole moment Q of +3886 mb (Stone, IAEA, INDC(NDS)-0833, 2021).", "The isomer shift is against NpAl₂, from the density at the nucleus by a straight line that is fitted to the measured shifts of 6 sites. So few sites, of which only one is in a metal, make the known error itself unsure. The one of Np(VI) was missed by 16 mm/s when it was left out of the fit. We haven't compared this nucleus's calculated couplings with measured ones.", "Spin–orbit coupling is left out, which can move the gradients at and beside Tl and Np. In our tests it moved some heavy elements' by next to nothing, and Bi's in Bi₂Se₃ by over half.", "The gradients are those of the magnetic state, whose order, uneven filling of the orbitals or slight distortion can give a site a gradient or an asymmetry that the structure's symmetry forbids.", "The remaining notes are on the crystal's structure and ground state.", "A partly filled 5f shell has several states in r²SCAN, and a calculation can end in one that is up to 0.1 eV per atom above the lowest, with another gap and another ranking of the magnetic orders.", "The ground state's moments on neptunium are the spins alone, without the orbital moments that spin–orbit coupling brings. The real moments on neptunium, and their order, may be quite different, or they may vanish.", "r²SCAN puts the filled 5f levels of neptunium too high and the empty ones too low, so the real gap may be much wider than r²SCAN's.", "r²SCAN+rVV10 can choose the wrong magnetic order, or give one to a crystal that really has none."], "structure": {"cell": {"a": 6.899, "b": 3.996, "c": 7.637, "beta": 106.96}, "sites": [["Tl", "1a", 0, 0, 0], ["Tl", "1e", 0.5, 0.5, 0], ["Np", "1f", 0, 0.5, 0.5], ["Ge", "1g", 0.5, 0, 0.5], ["S", "2m", 0.2321, 0, 0.6973], ["S", "2n", 0.2622, 0.5, 0.3059]], "relaxed_in": "r²SCAN+rVV10", "starting_structure": "a calculated one from the Alexandria database"}, "values": {"sites": {"Np": {"isomer_shift_mm_per_s": -3, "quadrupole_coupling_mm_per_s": null}}}, "ground_state": {"method": "r²SCAN+rVV10", "program": "dft", "energy_above_hull_meV_per_atom": 78, "magnetic_order": "antiferromagnetic"}, "notes_on_the_results": {"notes": ["At Np the calculation gives a quadrupole coupling eQVzz of +31.92 mm/s, from Vzz = +16.3 at 59° to its shortest bond (to S) and η = 0.50, with Vzz in 10²¹ V/m².", "No quadrupole coupling is given as a value, since the f shell may be partly filled, and this calculation can't be relied on for which of its orbitals are filled.", "No hyperfine field is given, since at Np it usually comes mostly from the 5f electrons' orbital moment, which needs spin–orbit coupling."]}, "run_times": {"this_property": ["r²SCAN+rVV10 single point with electric field gradients (16 atoms, 100 k-points, spin-polarised, 800 eV cutoff): 6.2 min on 16 vCPUs (Intel Xeon)."]}}